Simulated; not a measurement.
{"formula": "Rh3PdPt4", "space_group": "I4/mmm", "property": "magnetocrystalline anisotropy and orbital moments", "method": {"name": "r²SCAN with spin–orbit coupling, in the projected form, by second variation, summed by tetrahedra, without the spins' canting", "program": "dft", "known_error": "On 20 ferromagnetic metals in our tests, given their measured structures and orders, it had the measured easy direction for 16 and the anisotropy constant within a factor of two for 10, but another order can reverse its sign. r²SCAN has no unique form for spins that can tilt. On 60 random magnets with small cells, in the DFT code but with smearing, older PAW data and coarser k-meshes, the spin–orbit part in its multicollinear form, which we trust less, differed from the projected form's by a median of 21%, and had the other sign for 6."}, "notes": ["The anisotropy field is 2K/M, the magnetic hardness is √(K/μ₀M²), and the bound on the energy product is for a coercivity as large as that field.", "With so heavy an element, second variation can be a third off a self-consistent result.", "The anisotropy is for 0 K, and includes the dipolar energy. We haven't tested the orbital moments against measurements.", "An element's sites are numbered as they come in the structure.", "The remaining notes are on the crystal's structure and ground state.", "The magnetic orders were compared without spin–orbit coupling, which is strong on Rh, and can change which is lowest.", "r²SCAN can give a metal moments that are too large, or that the real one lacks, and can choose the wrong order."], "values": {"anisotropy_constant_MJ_per_m3": 3.83, "anisotropy_energy_meV_per_magnetic_atom": 0.94, "easy_axis": "c", "direction_is_clear_of_the_k_point_error": true, "anisotropy_field_T": 20, "magnetic_hardness_parameter": 4.6, "bound_on_the_energy_product_kJ_per_m3": 45, "spin_magnetisation_T": 0.48, "orbital_moments_μB": {"spins along c": {"Rh1": 0.096, "Rh2": 0.067, "Pd": 0.018, "Pt": 0.074}, "spins along a": {"Rh1": 0.082, "Rh2": 0.054, "Pd": 0.002, "Pt": 0.077}}}, "structure": {"cell": {"a": 3.882, "c": 15.636}, "sites": [["Rh", "2a", 0, 0, 0], ["Rh", "4e", 0, 0, 0.2502], ["Pd", "2b", 0, 0, 0.5], ["Pt", "8g", 0, 0.5, 0.1263]], "relaxed_in": "r²SCAN", "starting_structure": "a calculated one from the Alexandria database"}, "ground_state": {"method": "r²SCAN", "program": "dft", "energy_above_hull_meV_per_atom": 15, "magnetic_order": "ferromagnetic"}, "notes_on_the_results": {"notes": ["Spin–orbit coupling is added to the collinear state by second variation. In r²SCAN the spin moments within atomic spheres are Rh1 0.80, Rh2 1.03, Pd 0.38, Pt 0.43 μB. The magnetic atoms are taken to be those of Rh1 and Rh2.", "The easy axis is c. Spins at right angles to it, along a, cost 0.94 meV per magnetic atom more, so K = 3.83 MJ/m³, to within about 0.17 from the k-points and how they are summed.", "In meV per magnetic atom, the energy along a less that along c is made of +1.03 from spin–orbit coupling in second variation with smearing, −0.08 from removing the smearing and +0.00 from the dipolar fields between the atoms (without a sample's shape). Half the change in each element's spin–orbit energy is Rh −0.78, Pd +0.17, Pt +1.49. That splits what two elements cause together equally between them, and would add up to the first part if second order were exact.", "Orbital moments are means over a site's atoms, projected on orthogonalised (Löwdin) atomic orbitals, in second variation, and positive where parallel to the atom's spin.", "The dipolar part is summed over the spin density of the run without spin–orbit coupling. It leaves out each atom's field on itself, taking an atom to be all the points that lie nearest to it.", "In its projected form, r²SCAN sees the spin density only along the direction that is being tested, so a tilt of the spins away from that direction has no exchange field. Symmetry lets the spins cant when they lie along some of these directions. The projected form leaves out the energy of that canting, which can exceed the whole anisotropy, and reverse its sign.", "The moments in this calculation differ from the ground state's by up to 0.24 μB, so it may be in another electronic state, with another anisotropy.", "The finest k-mesh has 13,824 points. The directions' energies are summed on it by tetrahedra, which have no smearing but converge more slowly with the k-mesh. The density, the spin and orbital moments and the elements' shares have a Gaussian smearing of 0.1 eV. The PAW data and the cutoff, of 627 eV, are the defaults of the DFT code."]}, "run_times": {"this_property": ["r²SCAN single point (8 atoms, 512 k-points, spin-polarised): 2.0 min on 4 vCPUs (Intel Xeon).", "NumPy and SciPy, dipolar sum over the spin density: 8 s on 4 vCPUs (Intel Xeon).", "r²SCAN single point with force-theorem magnetic anisotropy, continued from the converged state, 3 runs (8 atoms, 512 k-points, spin-polarised): from 2.9 min to 21 min (13,824-point k-mesh for the non-self-consistent bands) on 4 vCPUs (Intel Xeon), summing to 33 min.", "Together these used 2.3 vCPU-hours."]}}